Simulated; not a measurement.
{"film": "amorphous In–Sn oxide (In:Sn = 5:1)", "defect": "one H in an oxygen vacancy", "series": "Single H atoms in oxygen vacancies in amorphous In–Sn oxide (In:Sn = 5:1), from site to site", "method": "Plane-wave PAW DFT in our DFT code, at the one k-point (¼, ¼, ¼) and at the film's own fixed lattice. r²SCAN found the structures, with the middle of a smooth cutoff at 330 eV in the searches and then at 540 eV. HSE06, DD-PBE0 and HISS are single points at those structures, at 510 eV. DD-PBE0 has 1/ε∞ = 0.242 of exact exchange, by the film's calculated ε∞, and HISS is a double range-separated hybrid. An even number of electrons was relaxed without spin, and then tested for a lower magnetic state in r²SCAN, but in the hybrids only at saddles with a narrow gap. \"HSE06, relaxed\" is no single point, but has each structure converged again in HSE06. At each charge DFT relaxed starting structures about the site, and for a full shell that stayed there a learned potential proposed more. The lowest form at the site was taken, which needn't be the lowest in the cell. Where hops were searched, it then settled, step by step, into any lower minimum that it reaches with its electrons kept, either over less than 0.2 eV or, if that minimum is no hop away, by a way no higher than its lowest hop. Values are for the settled form unless they say otherwise. Only forms with the H on metal were searched, and a hydroxyl beside trapped electrons may lie lower, as one did by 1.1 eV in r²SCAN in a cell of amorphous SnO₂. Further electrons count as the defect's if a metal within 4.2 Å of the H has a good share of them, so their trap may be a new bond beside it. Some starts at −1 moved metals, an O or the H by 1 to 3 Å to make room for one, and how fast such a form arises is unknown. The learned potential followed up only the first round of those starts, and only where that gave a new or lower form. A formation energy has the Fermi level at the conduction edge, counts O from ½O₂ and H from ½H₂ at rest, and has Kumagai and Oba's correction for a charge's images. A level (q/q′) is the Fermi level at which those charges tie. Levels are counted from the same method's conduction edge in the perfect cell, with its atoms at rest, so a negative one is in the gap and a positive one in the band. That edge is at Γ, from a 2×2×2 mesh. Electrons that spread over more than a quarter of the atoms are the band's, and give no value. Atoms' shares and charges, lengths and harmonic wavenumbers are r²SCAN's. A free energy adds the ideal gas and three modes for each atom that comes or goes, and no other change in the film's vibrations or edges. To see whether the glass itself had relaxed, each full shell's form was undone, with any missing O put back in the best of up to 25 holes. A form one hop away wasn't, and may include such a gain. It's the end of one of the lowest few hops, and others may end lower. A metal counts as bonded to O and to H within 2.65 and 2.45 Å for In and 2.6 and 2.35 Å for Sn. A bond to O is broken or made if it passes that by 0.15 Å on both sides. Coordinates are in Å from the O, the vacant site, the H or the middle of two H.", "film's_making": "The film is modelled by 6 cubic and periodic cells of 155 atoms, with no surface and no hydrogen of their own. They're fully oxidised (In at +3, Sn at +4), so no cation dopes them, and they have no carriers. A learned potential cooled each from a melt, at 30 K/ps from 1,900 to 700 K, at no pressure. Its cations began mixed at random, and cells so small can't show whether they would separate. 3 more of this film's cells were dropped for beginning to crystallise. r²SCAN relaxed the cells to zero pressure, though a cube keeps a shear stress, mostly of 1 to 2 GPa, and aged them: it put a vacancy (neutral, and +2) or a proton at each O, or a hydride beside each metal atom, relaxed, undid that and relaxed again, and kept forms that were over 0.04 eV lower with no O–O or metal–metal bond. A wider search can still find lower ones. A sputtered or ALD film isn't made so, and its structure may differ.", "known_errors": "A random sample of defects was repeated, across some tens of amorphous oxides of In or Sn with various other cations. At the same structures, 34 r²SCAN levels differed in VASP by 0.03 eV, and 70 formation energies by 0.05 (root mean squares; 2 and 4% of the gap). From each method's conduction edge, 136 levels lay on average 0.53 eV higher in r²SCAN than in the RPA with G₀W₀'s edge, and 0.38 higher in HSE06 (20 and 14% of G₀W₀'s gap). DD-PBE0's and HISS's differed from the RPA's by 2 and 4% of it (root mean squares), though their gaps are 19 and 23% wider. None of those was a one-electron level, or that of a hydroxyl's own search. The following tests are of the same methods in amorphous In–Ga–Zn oxides, and not in this film. At 34 sites r²SCAN's search was repeated with twice the effort and another seed. Of their 60 forms, 49 kept their energy within 0.05 eV. Seven came out lower, by up to 0.4 eV (about 30% of r²SCAN's gap), and four higher, by up to 0.75. Forms in five compositions were relaxed again in cells eight times as large, in r²SCAN at the lower cutoff and with no new search. Some bare vacancies then gave their electrons to the band, and fell by 0.4 to 1.5 eV (30% of r²SCAN's gap or more), so the small cell can hold forms that a film wouldn't. They were all three neutral ones whose filled level lay within 0.3 eV of the conduction edge, three of 13 from there to 0.7, and seven of nine at +1 within 0.6, but none of 13 deeper forms. With electrons kept at the defect, 39 levels moved by 0.05 eV (root mean square; 4% of that gap), and 81 formation energies by 0.06, but 20 others, in which more than five atoms move over 0.5 Å, by 0.18 (15%). Those tests were made before starts that rearrange the film were added at −1. With about twice the starts, that form's energy then stayed within 0.05 eV at 11 of 16 sites, fell at two, by up to 0.7 eV (about half of r²SCAN's gap), and rose at three, by up to 0.5. In cells eight times as large, 20 forms with two electrons trapped beside one H were relaxed again too. Five of the nine whose filled level lay over r²SCAN's conduction edge or within 0.3 eV of it gave them to the band, but none of 11 deeper ones. With their electrons kept, their levels moved by 0.05 eV (root mean square; 3% of r²SCAN's gap).", "lab_check": "Nothing that this method gives for defects in this film has been checked against measurements. Against six measured amorphous oxides with Sn or Mg, HSE06's gaps were on average 31% too narrow, and HISS's and DD-PBE0's 12 and 15% off (root mean squares). What follows is of the same method in oxides of In, Ga and Zn alone. We found no measured thermodynamic level or formation energy of this defect in an amorphous film, so those and their trends with composition are unchecked. In crystalline ZnO, r²SCAN makes H on an O site a shallow donor, as is observed. Five of hydrogen's harmonic wavenumbers in crystalline ZnO and In₂O₃ were 5.3% from measured ones in r²SCAN (root mean square, with the stretches' anharmonicity taken out), which just misses our bar of 5%. This defect's two were 8% low and 5% high. HSE06's gap of amorphous InGaZnO₄ is 21% under measured ones, and DD-PBE0's and HISS's are 8 to 9% over.", "cell": {"atoms": "In50 Sn10 O95", "side_Å": 12.59, "film's_density_g/cm³": 6.92}, "site": "cell 2, site 76 (In2Sn2), an O that was chosen at random, apart from its cell's others", "that_O_in_the_perfect_film": {"its_metals_(and_how_many_O_each_has)": "In at 2.12 Å (5 O), Sn at 2.12 Å (6 O), In at 2.23 Å (6 O), Sn at 2.32 Å (6 O)", "Bader_charge_e": -1.29, "electron's_potential_energy_over_the_mean_at_O_eV": -0.83, "atoms_within_3.5_Å_xyz": "O 0.00 0.00 0.00; In -1.67 -0.78 1.04; Sn -0.23 -0.60 -2.02; In -0.21 2.22 -0.19; Sn 2.28 0.02 0.44; O -0.54 1.46 -2.20; O 1.93 1.89 -0.40; O 1.80 -0.36 -2.17; O -0.07 -2.51 -1.40; O 1.69 -0.22 2.37; O -2.59 -0.31 -1.47; O -1.24 0.16 2.93; O 2.56 -2.00 0.47; O 0.21 2.87 1.73; O -1.05 -2.52 1.98; O -3.19 0.87 1.12"}, "cell's_gap_eV": {"r²SCAN": 0.84, "HSE06": 1.75, "DD-PBE0": 2.36, "HISS": 2.68, "HSE06, relaxed": 1.82}, "calculated_static_permittivity_in_the_correction": 17.0, "charges": [{"charge": "+1", "starting_structures": "27", "hydrogen_is": "H on metal", "hydrogen": [{"nearest_O_Å": 2.539, "its_metals": "In at 1.84 Å (4 O), In at 2.23 Å (5 O), Sn at 2.30 Å (5 O)", "Bader_charge_e": -0.47}], "from_the_chosen_site_Å": 0.35, "film's_change": {"furthest_move": "Sn by 0.52 Å", "move_over_0.5_Å": "1 Sn", "bonds_made": "1 Sn–O"}, "atoms_within_3.5_Å_xyz": "H 0.00 0.00 0.00; In -1.33 -0.79 1.00; In 0.18 2.22 -0.19; Sn 0.13 -0.66 -2.20; O -0.15 1.37 -2.14; O -2.28 -0.31 -1.60; O 0.22 -2.46 -1.40; O 2.28 1.68 -0.30; O -0.90 0.13 2.89; O 2.14 -0.41 -2.27; O -2.84 0.86 1.07; O 2.07 -0.11 2.38; Sn 3.10 0.00 0.64; O -0.71 -2.54 1.91; O 2.67 -1.97 0.49; O 0.58 2.84 1.71; O -1.82 2.93 -0.40", "H's_wavenumbers_cm⁻¹": [1416, 749, 644], "formation_energy_eV": {"r²SCAN": 3.25, "HSE06": 3.07, "DD-PBE0": 3.35, "HISS": 3.65, "HSE06, relaxed": 3.12}, "of_which_the_images'_correction_in_r²SCAN_eV": 0.07, "a_lower_form_one_hop_away": {"hop": "from H on metal to a hydroxyl", "barrier_in_r²SCAN_eV": 1.09, "formation_energy_eV": {"r²SCAN": 2.78, "HSE06": 2.5, "DD-PBE0": 2.79, "HISS": 3.2, "HSE06, relaxed": 2.56}}, "to_add_for_a_free_energy_eV": {"for its O, against 0.2 bar of O₂": {"100 °C": -0.39}, "for its H, against 0.05 bar of H₂": {"100 °C": 0.29, "250 °C": 0.41}, "note": "Those two gases can't be in equilibrium together. In H₂, water sets a far lower potential for O, which wasn't calculated."}}, {"charge": "0", "starting_structures": "5, of which 5 gave electrons to the conduction band", "no_form": "r²SCAN found none here, and the hybrids weren't tried."}, {"charge": "−1", "starting_structures": "78, of which 55 gave electrons to the conduction band, 5 went to another place or bonding and 3 trapped their charge elsewhere in the film", "hydrogen_is": "H on metal", "hydrogen": [{"nearest_O_Å": 2.468, "its_metals": "Sn at 1.78 Å (5 O), In at 2.30 Å (5 O)", "Bader_charge_e": -0.48}], "trapped_electrons": {"of_the_highest_filled_level": "In with 4 O has 16% (and gains 0.55 e), Sn with 4 O has 11% (and gains 0.50 e)", "closest_of_those_metals": "In–Sn at 2.97 Å, against 3.39 in the perfect film"}, "from_the_chosen_site_Å": 0.76, "film's_change": {"furthest_move": "O by 0.50 Å", "bonds_broken": "1 In–O", "bonds_made": "1 In–O"}, "atoms_within_3.5_Å_xyz": "H 0.00 0.00 0.00; Sn 1.77 -0.10 0.21; In -0.70 2.12 -0.55; In -2.14 -1.10 0.47; O 1.43 1.87 -0.73; O 1.16 -0.42 2.17; Sn -0.95 -0.93 -2.24; O 1.09 -0.56 -2.46; O -1.17 1.22 -2.42; O 1.99 -2.19 0.20; O -1.79 -0.12 2.42; O -0.41 2.68 1.39; O -0.57 -2.88 -1.78", "H's_wavenumbers_cm⁻¹": [1512, 894, 632], "trapped_electrons'_Kohn–Sham_level_eV": {"r²SCAN": 0.24, "HSE06": -0.21, "DD-PBE0": -0.8, "HISS": -0.71, "HSE06, relaxed": -0.45}, "formation_energy_eV": {"r²SCAN": 5.56, "HSE06": 5.18, "DD-PBE0": 4.92, "HISS": 5.17, "HSE06, relaxed": 5.1}, "of_which_the_images'_correction_in_r²SCAN_eV": 0.08, "to_add_for_a_free_energy_eV": {"for its O, against 0.2 bar of O₂": {"100 °C": -0.39}, "for its H, against 0.05 bar of H₂": {"100 °C": 0.3}, "note": "Those two gases can't be in equilibrium together. In H₂, water sets a far lower potential for O, which wasn't calculated."}}], "level_(+1/−1)_from_the_conduction_edge_eV": {"r²SCAN": 1.16, "HSE06": 1.06, "DD-PBE0": 0.79, "HISS": 0.76, "HSE06, relaxed": 0.99}, "that_level_with_the_lower_forms_one_hop_away_eV": {"r²SCAN": 1.39, "HSE06": 1.34, "DD-PBE0": 1.07, "HISS": 0.98, "HSE06, relaxed": 1.27}, "stable_charge_at_the_conduction_edge,_before_any_hop": {"r²SCAN": "+1", "HSE06": "+1", "DD-PBE0": "+1", "HISS": "+1", "HSE06, relaxed": "+1"}, "those_methods_agree_on_it": true, "formation_energy_of_this_site's_vacancy_with_no_H,_before_any_settling_elsewhere,_by_charge_eV": {"+2": {"r²SCAN": 3.5, "HSE06": 3.36, "DD-PBE0": 3.93, "HISS": 4.38, "HSE06, relaxed": 3.43}, "0": {"r²SCAN": 2.87, "HSE06": 2.84, "DD-PBE0": 2.83, "HISS": 3.44, "HSE06, relaxed": 2.87}}, "energy_of_filling_it_from_H₂,_for_each_H,_with_electrons_at_the_conduction_edge_eV": {"from charge 0 to +1": {"r²SCAN": 0.38, "HSE06": 0.22, "DD-PBE0": 0.52, "HISS": 0.21, "HSE06, relaxed": 0.25}, "from charge +2 to +1": {"r²SCAN": -0.25, "HSE06": -0.3, "DD-PBE0": -0.58, "HISS": -0.73, "HSE06, relaxed": -0.31}}, "notes": ["At charge −1, in r²SCAN and HSE06, the highest filled level lies over the conduction edge or within 0.3 eV of it, so in a larger cell the band may take its electrons.", "At charge −1, a start in which the vacancy or its H went to another place or bonding lay 0.2 eV lower in the search."], "note_on_the_runs": "A run of rough relaxations has up to four, with the time of all and the steps of the longest.", "run_times": ["rough r²SCAN relaxations of a search, in our DFT code, 37 runs (155 atoms): 47 to 955 s each on 4 vCPUs (AMD EPYC, Intel Xeon).", "relaxations with a learned potential, and not DFT, 2 runs (155 atoms): 5 to 6 s each on one shared H100.", "r²SCAN relaxation and single point, in our DFT code, 4 runs (155 atoms): 148 to 189 s each on 8 vCPUs (AMD EPYC, AMD EPYC 9755, Intel Xeon).", "single points in HSE06, DD-PBE0, HISS, with the search for lower states, in our DFT code, 3 runs (155 atoms): 38 to 45 s each on one H100.", "HSE06 relaxation and single point, in our DFT code, 3 runs (155 atoms): 20 to 23 s each on one H100.", "r²SCAN force constants by finite differences, in our DFT code, 3 runs (155 atoms): 134 to 308 s each on 8 vCPUs (AMD EPYC, Intel Xeon).", "the molecule O₂ in each method, in our DFT code (2 atoms): 290 s on 8 vCPUs (AMD EPYC).", "the molecule H₂ in each method, in our DFT code (2 atoms): 97 s on 8 vCPUs (AMD EPYC).", "single points in r²SCAN, HSE06, DD-PBE0, HISS, with the search for lower states, in our DFT code (155 atoms): 3,562 s on 32 vCPUs (AMD EPYC 9755).", "single points in HSE06, with the search for lower states, in our DFT code (155 atoms): 1,175 s on 32 vCPUs (AMD EPYC 9755)."]}